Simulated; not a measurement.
{"formula": "Ba2GeTe2Se2", "space_group": "P2_1/m", "property": "orbital make-up of the electronic states", "method": {"name": "r²SCAN+rVV10, with Löwdin's projections of the states", "program": "our DFT code", "known_error": "In our tests on 61 crystals, our DFT code and VASP agreed within 0.05 eV on a centre and 1 point on a share nine times in ten, but another choice of orbitals often changes a share by 10 to 60% of itself, and typically moves a centre by 0.1 eV, or by 0.3 for an early metal's d and 0.7 for a metal's p."}, "notes": ["Our DFT code projects the states on free atoms' orbitals, made orthogonal by Löwdin's method, and our own script averages over energy, so counts and shares are approximate.", "A shell's centre is the mean energy of the middle 80% of its filled states, over all its element's atoms, and its marks are the means around their 10% and 90% points. Its count includes its share of the bonds, so a formally empty shell has one too.", "Energies are from the valence-band top, and states are counted down to −17 eV. A shell may have gaps between its marks, so its centre is a mean and needn't be a level. Weight in a distant band can pull a mark far out, and the centre too.", "The shares of the highest filled and the lowest empty state are means over any states that are degenerate with them. Those within 0.3 eV can differ, since a flatter band nearby can outweigh that state.", "The rest of the states lies in shells that aren't named, such as most elements' outer s, or in no orbital, as between the atoms. Most metals' empty p shells aren't projected on, so their neighbours' counts and shares take in part of that weight.", "The empty d shell of Ba is projected on for the shares, and not for the counts.", "The d shell of Ba is wide enough to take in part of the neighbours' states, so its weight in the filled states can be too high.", "These states are calculated without spin–orbit coupling, which would split Ba 5p, Se 4p and Te 5p.", "The remaining notes are on the crystal's structure and ground state.", "Without spin–orbit coupling, a narrow gap in r²SCAN+rVV10 of a compound of Sb, Te, Hg or Tl can be too wide as well as too narrow.", "With spin–orbit coupling a gap in r²SCAN+rVV10 is usually too narrow, so it needn't be nearer the real one than the gap without."], "values": {"filled_shells": {"Ba 5p": {"electrons_per_atom": 6.0, "centre_eV": -12.98, "lower_mark_eV": -13.5, "upper_mark_eV": -12.3}, "Ge 4s": {"electrons_per_atom": 1.3, "centre_eV": -9.47, "lower_mark_eV": -14.0, "upper_mark_eV": -7.1}, "Ge 4p": {"electrons_per_atom": 2.4, "centre_eV": null, "lower_mark_eV": null, "upper_mark_eV": -2.8}, "Te 5s": {"electrons_per_atom": 1.8, "centre_eV": -10.3, "lower_mark_eV": -11.3, "upper_mark_eV": -6.8}, "Te 5p": {"electrons_per_atom": 4.8, "centre_eV": -1.63, "lower_mark_eV": -4.1, "upper_mark_eV": -0.6}, "Se 4p": {"electrons_per_atom": 4.9, "centre_eV": -2.25, "lower_mark_eV": -4.6, "upper_mark_eV": -0.9}}, "shares_within_0.3_eV_of_the_valence_band_top_percent": {"Te 5p": 78, "Se 4p": 18, "Ba 5d": 2, "the rest": 2}, "shares_within_0.3_eV_of_the_conduction_band_bottom_percent": {"Te 5p": 33, "Ge 4s": 25, "Se 4p": 14, "Ba 5d": 12, "Ge 4p": 4, "Te 5s": 3, "the rest": 9}, "shares_of_the_highest_filled_state_percent": {"Te 5p": 80, "Se 4p": 18, "Ba 5d": 1, "the rest": 1}, "shares_of_the_lowest_empty_state_percent": {"Te 5p": 34, "Ge 4s": 25, "Se 4p": 14, "Ba 5d": 9, "Ge 4p": 3, "Te 5s": 2, "the rest": 12}}, "structure": {"cell": {"a": 7.429, "b": 7.211, "c": 9.296, "beta": 108.36}, "sites": [["Ba", "2e", 0.219, 0.25, 0.0546], ["Ba", "2e", 0.2292, 0.25, 0.5568], ["Ge", "2e", 0.7856, 0.25, 0.1989], ["Te", "2e", 0.6062, 0.25, 0.3955], ["Te", "2e", 0.6144, 0.25, 0.9112], ["Se", "4f", 0.0039, 0.0041, 0.7458]], "relaxed_in": "r²SCAN+rVV10", "starting_structure": "a calculated one from the Materials Project"}, "ground_state": {"method": "r²SCAN+rVV10", "program": "our DFT code", "energy_above_hull_meV_per_atom": 0, "magnetic_order": "none"}, "notes_on_the_results": {"notes": ["Part of Ge 4p lies far down, among the s bands, which pull its lower mark down to −12.1 eV, and can pull its centre too, which comes out at −5.24 eV, so neither is given as a value.", "The highest energy at which Ba 5p holds most of the states is −12.42 eV, with no empty range between that and the next filled states."]}, "run_times": {"this_property": ["Our DFT code, r²SCAN+rVV10 single point with density of states, 2 runs (14 atoms, 48 k-points, 448-point k-mesh for the density of states): 46 to 54 s each on 16 vCPUs (AMD EPYC).", "Of these, the runs added for the analysis of the shells (methods run: r²SCAN+rVV10) used 14 vCPU-minutes.", "Of these, the runs added for the analysis of the band edges (methods run: r²SCAN+rVV10) used 12 vCPU-minutes.", "A calculation may also rest on runs that weren't added for it."]}}